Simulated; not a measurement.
{"formula": "C4H6N4O", "space_group": "P2_1/c", "property": "relaxed structure and formation energy", "method": {"name": "r²SCAN+rVV10", "program": "dft", "known_error": "On molecular and organic crystals with hydrogen in our tests, none with a Hubbard U, it put 14 formation energies 0.1 eV per atom below their measured enthalpies, and made volumes 5% too small, on average. Its competing phases and elements may have used any of our builds. Put on one zero, their energies agreed within 0.13 meV per atom in nine of ten, but about one magnetic run in fifty ended in another state."}, "notes": ["The hull is built from a list of measured and predicted phases of these elements, in the same method. Most of those were relaxed by a learned potential and then loosely by DFT, which in a few left the potential's cell as it was.", "The formation energy leaves out zero-point energy, which matters with so much hydrogen, and in our tests those of compounds rich in N–H bonds lay 0.06 to 0.19 eV per atom below their measured enthalpies.", "The cohesive energy is relative to free atoms, and not to free molecules.", "An organic compound can lie far above the hull and still keep, since its bonds change only over high barriers.", "The groups are judged by their atoms' distances, and leave out bonds to metals.", "A label such as C1 counts that element's sites, in the structure's order.", "The formation energy is relative to graphite, H₂ molecules, O₂ molecules and N₂ molecules.", "In a crystal of molecules, the gap in r²SCAN+rVV10 was typically 35 to 45% narrower than by G₀W₀ in our tests."], "structure": {"cell": {"a": 5.002, "b": 13.117, "c": 8.495, "beta": 96.86}, "sites": [["C", "4e", 0.0549, 0.1072, 0.3567], ["C", "4e", 0.1405, 0.148, 0.5048], ["C", "4e", 0.1701, 0.6514, 0.242], ["C", "4e", 0.2056, 0.0297, 0.2967], ["H", "4e", 0.0728, 0.1118, 1.0029], ["H", "4e", 0.2134, 0.1328, 0.8335], ["H", "4e", 0.2384, 0.0184, 0.9198], ["H", "4e", 0.2648, 0.751, 0.0697], ["H", "4e", 0.4127, 0.1157, 0.0078], ["H", "4e", 0.461, 0.7405, 0.7528], ["O", "4e", 0.2291, 0.6233, 0.3854], ["N", "4e", 0.2071, 0.1869, 0.6266], ["N", "4e", 0.2339, 0.0958, 0.9417], ["N", "4e", 0.3149, 0.7233, 0.1804], ["N", "4e", 0.3252, 0.5343, 0.741]], "relaxed_in": "r²SCAN+rVV10", "before_relaxation": {"source": "a measured one from the Crystallography Open Database", "space_group": "P2_1/c", "cell": {"a": 5.049, "b": 13.389, "c": 8.584, "beta": 97.25}, "sites": [["C", "4e", 0.0576, 0.1068, 0.3537], ["C", "4e", 0.1435, 0.1476, 0.5019], ["C", "4e", 0.1627, 0.6503, 0.246], ["C", "4e", 0.2062, 0.0295, 0.2953], ["H", "4e", 0.099, 0.1135, 0.997], ["H", "4e", 0.216, 0.1302, 0.843], ["H", "4e", 0.234, 0.028, 0.921], ["H", "4e", 0.268, 0.7433, 0.104], ["H", "4e", 0.41, 0.12, 0.002], ["H", "4e", 0.438, 0.746, 0.765], ["O", "4e", 0.2229, 0.6216, 0.3878], ["N", "4e", 0.2093, 0.1852, 0.6214], ["N", "4e", 0.2393, 0.0963, 0.94], ["N", "4e", 0.305, 0.7222, 0.1882], ["N", "4e", 0.3239, 0.5333, 0.742]]}}, "values": {"formation_energy_eV_per_atom": -0.225, "energy_above_hull_meV_per_atom": 158, "cohesive_energy_eV_per_atom": 4.68, "band_gap_eV": 4.05, "gap_is_direct": false, "least_direct_gap_eV": 4.13, "density_g_per_cm3": 1.51, "volume_Å3_per_atom": 9.22, "magnetic_order": "none", "covalent_groups_of_non_metals_per_formula_unit": {"C4H2N3O": 1, "NH4": 1}, "dimensions_of_bonding": 0, "is_polar": false, "nearest_neighbours_Å": {"H–N": 1.01, "C–N": 1.16, "C–O": 1.27, "C–C": 1.39}, "neighbours": {"C1": "3 C (1 at 1.39, 1 at 1.40 and 1 at 1.44 Å)", "C2 and C4": "1 N at 1.16 to 1.17 Å and 1 C at 1.39 to 1.40 Å (N–C–C 177°)", "C3": "1 O at 1.27 Å, 1 N at 1.33 Å and 1 C at 1.44 Å", "H1, H3 and H5": "1 N at 1.03 Å, facing 1 O at 1.88 to 1.91 Å (N–H···O 167 to 177°)", "H2 and H6": "1 N at 1.02 to 1.03 Å, facing 1 N at 1.89 to 1.97 Å (N–H···N 169 to 172°)", "H4": "1 N at 1.01 Å, facing 1 O at 2.27 Å (N–H···O 153°)", "O": "1 C at 1.27 Å", "N1 and N4": "1 C at 1.16 to 1.17 Å", "N2": "4 H at 1.03 Å", "N3": "2 H at 1.01 and 1.02 Å (118° apart) and 1 C at 1.33 Å"}, "lowest_mixture_of_other_formulas": [{"formula": "C3H6N6", "space_group": "P2_1/c", "share_of_atoms": 0.5, "formation_energy_eV_per_atom": -0.23}, {"formula": "NH4CH2O2N", "space_group": "Ibam", "share_of_atoms": 0.367, "formation_energy_eV_per_atom": -0.731, "structure_is_from": "the Materials Project"}, {"formula": "C", "share_of_atoms": 0.133}], "energy_above_that_mixture_meV_per_atom": 158}, "measured": ["Measured at 123 K: a = 5.049 Å, b = 13.389 Å, c = 8.584 Å and β = 97.25° (Turner et al., CrystEngComm, 2008; COD 7200457). The relaxed volume is 3.9% smaller. In the measured cell, the relaxed fractional coordinates put every atom but H within 0.09 Å of its measured place, and every H within 0.31 Å. A measured place of H is often rough, above all where it was found with X-rays, which hardly see H and put it too near the atom that it is bonded to.", "Measured: volume 9.59 Å³/atom (123 K, diffraction).", "Measured: volume 8.48 Å³/atom (173 K, diffraction)."], "notes_on_the_results": {"notes": ["DFT reaches this structure both by itself and after a learned potential has taken the relaxation's first steps. No distortion of lower symmetry was looked for, except any that an order of spins or orbitals brings, so the crystal may be unstable against one.", "The strongest bonds, judged by their lengths, form separate C₄H₂ON₃ and NH₄ groups, and the shortest contact between those is H–O at 1.88 Å. Between atoms other than H it is O–N at 2.91 Å.", "Another structure of this formula, a measured one (COD 2018079) in space group P2_1/c too, made of separate C₄H₆ON₄ molecules, lies 97 meV per atom below the crystal. That structure has a formation energy of −0.322 eV per atom and 8.1 Å³ per atom, and is listed with 60 atoms in its primitive cell. On its own mesh of k-points, that structure's gap is 3.8 eV in r²SCAN+rVV10.", "The relaxed crystal is itself among the listed phases, and the Materials Project or the COD lists a sample in its space group.", "No moments survive from a start with parallel spins.", "The band gap is indirect, from the zone-boundary point k = (0.5, 0, 0) to Γ. The least direct gap lies at a point near k = (0.33, 0, 0.22). Here k is in the reciprocal axes of the conventional cell."]}, "run_times": {"relaxation_and_ground_state": ["The learned potential PET-MAD, first guess at the structure, which DFT may not use (60 atoms): 26 s on 4 vCPUs (AMD EPYC).", "r²SCAN+rVV10 single point, 2 runs (60 atoms, 20 k-points, spin-polarised): 7 s each on 16 vCPUs (AMD EPYC).", "r²SCAN+rVV10 relaxation, 4 runs (60 atoms): from 9 s (12 k-points, 9 steps) to 16 s (12 k-points, 6 steps) on 16 vCPUs, summing to 49 s.", "r²SCAN+rVV10 single point with band energies, 2 runs (60 atoms, 20 k-points): 18 s (bands at 30 k-points) and 36 s (bands at 55 k-points) on 16 vCPUs (Intel Xeon).", "Together these used 33 vCPU-minutes."]}}